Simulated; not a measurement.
{"formula": "Cd3SiO5", "space_group": "P4/nmm", "property": "point defect", "of": {"defect": "Si vacancy"}, "method": {"name": "HSE06 supercell at one k-point, with the atoms held where r²SCAN left them after a search in PBEsol, and corrected for its size", "program": "VASP 6.6.1, with our DFT code for the band gap and the permittivities, and pydefect 0.10.1 for the correction"}, "notes": ["Charges from +4 to −4 were calculated, in a supercell of 72 atoms whose images lie 10.0 Å apart. There, at one mean-value k-point, away from Γ, VASP relaxed 60 defect structures with PBEsol, and then, with r²SCAN, the best at each charge that the defect held. A relaxation stops, often at its first step in the second functional, once it is predicted to gain under 4 meV more in the first or 8 meV in the second, and that gain is counted. One that runs out of steps may have up to 50 meV left. The size correction (after Kumagai and Oba) uses a static permittivity of 9.4 to 19.2 by axis.", "The remaining notes are on the crystal's structure and ground state.", "The gap of an oxide of Zn, Cd, In or tetravalent Sn in r²SCAN is often half the real one."], "caution": "Some of these results are doubtful; see the notes after them.", "values": {"stable_charges": null, "transition_levels": null}, "structure": {"origin_choice": 2, "cell": {"a": 6.827, "c": 4.997}, "sites": [["Cd", "2c", 0.25, 0.25, 0.4647], ["Cd", "4d", 0, 0, 0], ["Si", "2b", 0.75, 0.25, 0.5], ["O", "2c", 0.25, 0.25, 0.8938], ["O", "8i", 0.25, 0.5607, 0.3008]], "relaxed_in": "r²SCAN", "starting_structure": "a calculated one from the Materials Project"}, "ground_state": {"method": "r²SCAN", "program": "our DFT code", "energy_above_hull_meV_per_atom": 1, "magnetic_order": "none"}, "notes_on_the_results": {"notes": ["VASP then ran HSE06 on nine of the defect's structures and on the perfect cell, with the atoms held. Those are the states that were stable in r²SCAN or might become so, and the hybrid hasn't tested any other charge. The valence-band top is the perfect cell's highest level, moved by r²SCAN's step from its k-point to the true top, and the gap of 2.5 eV is HSE06's by our DFT code.", "Its levels in HSE06 aren't settled, since not every run finished soundly.", "Counting from the valence-band top, the study from r²SCAN's energies, in the same gap, has (+4/+3) at 0.15 eV; (+3/+2) at 0.60 eV; (+2/+1) at 1.52 eV; (+1/0) at 1.69 eV; (0/−2) at 2.33 eV.", "These further numbers aren't settled. By HSE06's own states, at +4, +2, +1, 0, −1, −2, −3 and −4, (+4/+2) lies 0.08 eV above the valence-band top, (+2/0) lies 0.86 eV below the conduction-band bottom and (0/−2) lies 0.08 eV below the conduction-band bottom."], "on_the_method": {"known_error": "This sort of defect wasn't checked systematically, but donors' levels deeper than 0.1 eV were 0.3 eV from measured ones on average, and anion vacancies' 0.5 eV."}}, "run_times": {"this_property": ["Our DFT code, r²SCAN single point (18 atoms, 48 k-points): 8 s on 4 vCPUs (Intel Xeon 6975P-C).", "Our DFT code, HSE06 single point with band energies (18 atoms, 54 k-points, bands at 1 k-point): 34 s on 16 vCPUs (AMD EPYC).", "Our DFT code, r²SCAN single point with band energies (18 atoms, 108 k-points, bands at 4 k-points): 18 s on 4 vCPUs (AMD EPYC).", "Our DFT code, r²SCAN DFPT Γ-point phonons, permittivity and Born charges with their ground state (18 atoms, 72 k-points, further k-points of its own for the field's response): 83 s on 16 vCPUs (AMD EPYC).", "pydefect, finite-size charge corrections, 67 runs: 2 to 9 s each on 4 vCPUs, summing to 3.1 min.", "Its runs, timed or not, include those on the perfect crystal, and the semilocal search for the defect's structures."]}}